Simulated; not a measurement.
{"property": "how strain changes a hop's barrier", "host": "zinc-blende ZnTe", "formula": "ZnTe", "defect": "an interstitial B", "symbol": "B_i", "method": "Plane-wave PAW DFT, in a supercell of 256 sites with one k-point away from Γ, Gaussian smearing of 0.01 eV and no symmetry, at 0 K and without vibrations, dispersion or spin–orbit coupling. The starts are the lowest form and the highest saddle of the lowest path for long-range travel that a search with elastic bands had found in r²SCAN, without strain and with an older build. r²SCAN relaxed the atoms to 0.005 eV/Å without strain, and to 0.01 at each strain of the series. The saddle, to twice those forces, came from a minimum-mode search that tested its curvature and order once but not its ends, and was mostly followed by relaxations across that mode and our own Newton steps along it. HSE06 and PBEsol each moved the atoms again, without strain. Each method has its own lattice and elastic constants, and its cutoff's middle is 450 eV in r²SCAN, 390 eV in HSE06 and 390 eV in PBEsol. Each relaxed cell was searched for lower electronic states. A strained one starts from the unstrained structure and magnetic order, so another form may come lower under strain. Dipoles come from the stress less the perfect supercell's, averaged over the defect's own symmetry. Charged formation energies have Kumagai and Oba's correction, with r²SCAN's static permittivity and its slope in the strain. Their dipoles take the band edge's own slope, in place of the program's estimated offset. A barrier is a plain difference of energies.", "known_error": "This kind missed its check against measurements. The main methods missed five measured migration volumes, all small, by 93% of their mean size on average. Only one was in a host with a gap, germanium, where r²SCAN has the right sign but over twice the size. No saddle's anisotropy was checked. A migration volume can depend on the supercell's size, mostly in oxides and Ge. In r²SCAN a larger supercell changed 13 of 77 migration volumes by over 10% and 0.5 Å³, with a median of 19% among those. Ten of them were among the 32 in oxides, and two among the five in Ge.", "definitions": "Strain and stress are positive in tension. The conventional cell's a lies along x and its b in the plane of x and y, and tensors are listed as xx, yy, zz, yz, xz and xy. The elastic dipole is minus the formation energy's slope in the strain, with the atoms' chemical potentials fixed. The relaxation volume is that energy's slope in the pressure, where 1 Å³ is 6.24 meV/GPa. It's the crystal's change of volume at a fixed number of sites. An atom's listed neighbours are only its nearest, and may leave out bonds that are over about a tenth longer. A charged defect's values depend on where its electrons go, and have the Fermi level tied to the valence band's top unless they name the conduction band. Where a strain splits either edge, dipoles and slopes take its mean. The barrier is the saddle's energy over the lowest form's, which needn't lie beside it, and leaves out the defect's formation. The migration dipole is the saddle's less the mean over the lowest form's orientations, and a positive migration volume means that pressure raises the barrier. Under biaxial strain the crystal is a film on the named plane with a free face, and under uniaxial stress a bar along the named direction with free sides, both by linear elasticity. Slopes are for the printed orientation under each equivalent plane or direction. The series takes at each sign the one that lowers the energy most, as if the defect could turn, and does so for the form and the saddle separately, so it gives the easiest copy of this hop, which needn't be enough for long-range travel. The barrier's slopes hold only while a strain splits the lowest form's orientations by less than kT.", "notes": ["Another form lay within 0.15 eV of the lowest, and could fall below it under strain.", "This charge needn't be the stable one at a given Fermi level.", "The series changes the barrier by more than the margin at which the search met another saddle on this path. No such rival was strained, so at the larger strains this needn't be the barrier to travel."], "host_crystal": {"space_group": "F-43m", "a_b_c_Å": {"r²SCAN": [6.114, 6.114, 6.114], "HSE06": [6.146, 6.146, 6.146], "PBEsol": [6.066, 6.066, 6.066]}, "volume_per_atom_Å3": {"r²SCAN": 28.57, "HSE06": 29.02, "PBEsol": 27.9}, "bulk_modulus_GPa": {"r²SCAN": 50, "HSE06": 48, "PBEsol": 50}, "elastic_constants_in_r²SCAN_GPa": {"C11": 72, "C12": 39, "C44": 34}, "band_gap_eV": {"r²SCAN": 1.8, "HSE06": 2.16, "PBEsol": 1.24}, "gap_under_pressure_meV_per_GPa": {"r²SCAN": 101.0, "HSE06": 109.3, "PBEsol": 94.1}}, "lowest_form": {"charge": -1, "net_spin_μB": 0, "structure_in_r²SCAN": {"point_group_within_0.04_Å": "m", "in_words": "One B lies between the sites, with 2 Zn at 2.00 to 2.07 Å and 2 Te at 2.29 Å. One Zn has 1 B at 2.00 Å and 2 Te at 2.58 to 2.62 Å, and lies 0.88 Å from a site of Zn, which in the perfect crystal has 4 neighbours at a mean 2.65 Å. One Zn lies between the sites, with 1 B at 2.07 Å and 3 Te at 2.73 to 2.79 Å. A site of Zn, which in the perfect crystal has 4 neighbours at a mean 2.65 Å, is empty, with 1 Te at 2.48 Å and 3 Te at 2.64 to 2.74 Å from its middle. The host's other largest moves are Te by 0.57 Å, Te by 0.34 Å, Te by 0.34 Å and Te by 0.31 Å.", "nearest_atoms_Å": ["Zn -1.32 -1.32 -1.11", "B -0.90 -0.90 0.80", "Zn 0.55 0.55 0.54", "Te -2.80 0.08 1.61", "Te 0.08 -2.80 1.61", "Te 3.09 3.09 -1.68", "Te -3.02 -3.03 -2.02", "Te 0.35 0.35 -2.23", "Te 3.13 0.11 1.33", "Te 0.11 3.13 1.33"]}, "Bader_charges_and_volumes_in_r²SCAN": "B -0.29 e and 12.7 Å³; Zn +0.47 e and 19.4 Å³; Zn +0.52 e and 16.4 Å³; the perfect host's Te -0.61 e and 40.1 Å³; the perfect host's Zn +0.61 e and 17.0 Å³", "elastic_dipole_eV": {"r²SCAN": [0.9, 0.9, 10.4, -0.5, -0.5, 2.3], "HSE06": [0.7, 0.7, 10.2, -0.5, -0.5, 2.3], "PBEsol": [0.0, 0.0, 8.6, -0.3, -0.3, 2.0]}, "relaxation_volume_Å3": {"r²SCAN": 13.1, "HSE06": 13.0, "PBEsol": 9.1}, "relaxation_volume_with_the_Fermi_level_at_the_conduction_band_Å3": {"r²SCAN": -3.1, "HSE06": -4.6, "PBEsol": -6.0}}, "saddle": {"charge": -1, "net_spin_μB": 0, "structure_in_r²SCAN": {"point_group_within_0.04_Å": "m", "in_words": "One B has 3 Zn at 2.03 to 2.06 Å and 1 Te at 2.16 Å, and lies 0.85 Å from a site of Te, which in the perfect crystal has 4 neighbours at a mean 2.65 Å. One Zn lies between the sites, with 1 B at 2.06 Å, 2 Te at 2.60 to 2.68 Å and 1 Te at 2.85 Å. A second has the same distances. A site of Zn, which in the perfect crystal has 4 neighbours at a mean 2.65 Å, is empty, with 3 Te at 2.62 to 2.68 Å and 1 B at 2.78 Å from its middle. A second has the same distances. In all, the count of empty sites is 2, and that of guests and atoms off their own sites 4. The host's other largest moves are Zn by 0.41 Å and Zn by 0.31 Å.", "nearest_atoms_Å": ["Te -1.02 1.02 -0.24", "Zn -0.94 -1.82 -0.16", "B 0.45 -0.45 -0.83", "Zn 1.82 0.94 -0.16", "Zn 1.54 -1.54 -2.15", "Te 2.92 3.17 -0.91", "Te -3.17 -2.92 -0.91", "Zn -1.95 1.95 -2.51", "Te -0.13 -2.91 2.15", "Te 2.91 0.13 2.15", "Te -3.24 0.10 2.31", "Te -0.10 3.24 2.31"]}, "Bader_charges_and_volumes_in_r²SCAN": "B -0.51 e and 15.2 Å³; Zn +0.55 e and 17.2 Å³; Zn +0.55 e and 17.2 Å³", "elastic_dipole_eV": {"r²SCAN": [4.7, 4.7, 4.7, 2.6, -2.6, -6.5], "HSE06": [4.6, 4.6, 4.3, 2.5, -2.5, -6.0], "PBEsol": [3.2, 3.2, 3.5, 2.0, -2.0, -5.3]}, "relaxation_volume_Å3": {"r²SCAN": 15.2, "HSE06": 15.3, "PBEsol": 10.5}, "relaxation_volume_with_the_Fermi_level_at_the_conduction_band_Å3": {"r²SCAN": -1.0, "HSE06": -2.2, "PBEsol": -4.5}}, "hop": {"largest_moves_between_its_ends": "B by (-1.0, -1.0, 0.0) Å, Zn by (-0.5, 0.7, 0.5) Å and Zn by (0.7, -0.5, -0.5) Å", "barrier_eV": {"r²SCAN": 0.73, "HSE06": 0.81, "PBEsol": 0.72}, "migration_dipole_eV": {"r²SCAN": [0.7, 0.7, 0.6, 2.6, -2.6, -6.5], "HSE06": [0.8, 0.8, 0.5, 2.5, -2.5, -6.0], "PBEsol": [0.4, 0.4, 0.7, 2.0, -2.0, -5.3]}, "migration_volume_Å3": {"r²SCAN": 2.1, "HSE06": 2.4, "PBEsol": 1.4}, "slopes_of_the_barrier": {"meV_per_%_of_biaxial_strain": {"(0 0 1)": {"r²SCAN": -7, "HSE06": -11, "PBEsol": 0}, "(0 1 0), (1 0 0)": {"r²SCAN": -5, "HSE06": -5, "PBEsol": -6}}, "meV_per_%_of_strain_under_uniaxial_stress": {"[1 1 0]": {"r²SCAN": 62, "HSE06": 55, "PBEsol": 54}, "[1 -1 0]": {"r²SCAN": -68, "HSE06": -66, "PBEsol": -54}, "[1 0 -1], [0 1 1]": {"r²SCAN": -29, "HSE06": -27, "PBEsol": -23}, "[0 1 -1], [1 0 1]": {"r²SCAN": 24, "HSE06": 23, "PBEsol": 17}}}, "classical_rates_with_an_assumed_prefactor_of_1e13_per_s": {"at_400_°C": {"log10_of_hops_per_s": {"r²SCAN": 7.6, "HSE06": 6.9, "PBEsol": 7.6}, "factor_at_1_GPa_of_pressure": {"r²SCAN": 0.8, "HSE06": 0.77, "PBEsol": 0.86}, "range_of_the_methods_in_decades": 0.7}}}, "series_in_r²SCAN": {"hydrostatic_pressure": {"volume_change_%": [-1.5, 0.0, 1.5], "pressure_GPa": [0.77, 0.0, -0.72], "lowest_form": {"mean_distance_from_B_to_its_2_nearest_Zn_Å": [2.029, 2.033, 2.036]}, "saddle": {"mean_distance_from_B_to_its_3_nearest_Zn_Å": [2.046, 2.051, 2.058]}, "barrier_eV": [0.737, 0.727, 0.718]}, "biaxial_strain_on_(0 0 1)_unless_another_is_named": {"strain_%": [-2.0, -1.0, 0.0, 1.0, 2.0], "stress_GPa": [-1.47, -0.71, 0.0, 0.66, 1.27], "volume_change_per_unit_strain": 0.91, "lowest_form": {"plane": ["(0 0 1)", "(0 0 1)", null, "(0 1 0)", "(0 1 0)"], "mean_distance_from_B_to_its_2_nearest_Zn_Å": [2.028, 2.03, 2.033, 2.035, 2.037]}, "saddle": {"plane": ["(0 1 0)", "(0 1 0)", null, "(0 0 1)", "(0 0 1)"], "mean_distance_from_B_to_its_3_nearest_Zn_Å": [2.044, 2.048, 2.051, 2.056, 2.061]}, "barrier_eV": [1.0, 0.864, 0.727, 0.786, 0.845]}, "uniaxial_stress_along_[1 1 0]_unless_another_is_named": {"strain_%": [-1.0, 0.0, 1.0], "stress_GPa": [-0.69, 0.0, 0.66], "volume_change_per_unit_strain": 0.45, "lowest_form": {"direction": ["[1 -1 0]", null, "[1 0 -1]"], "mean_distance_from_B_to_its_2_nearest_Zn_Å": [2.032, 2.033, 2.033]}, "saddle": {"direction": ["[1 1 0]", null, "[1 -1 0]"], "mean_distance_from_B_to_its_3_nearest_Zn_Å": [2.048, 2.051, 2.051]}, "barrier_eV": [0.757, 0.727, 0.698]}}, "run_times": ["r²SCAN relaxation and search for lower states of the perfect supercell, in the DFT code (256 atoms): 494 s on 32 vCPUs (AMD EPYC).", "r²SCAN relaxation and search for lower states, in the DFT code (257 atoms): 844 s on 32 vCPUs (AMD EPYC 9755).", "r²SCAN relaxations and searches for lower states under strain of the perfect supercell, in the DFT code, 6 runs (256 atoms): 1,006 to 2,135 s each on 32 vCPUs (AMD EPYC 9755, Intel Xeon 6975P-C).", "r²SCAN relaxations and searches for lower states under strain, in the DFT code (257 atoms): 5,529 s on 32 vCPUs (AMD EPYC 9755).", "r²SCAN saddle search and search for lower states, in the DFT code (257 atoms): 3,699 s on 32 vCPUs (Intel Xeon 6975P-C).", "r²SCAN saddle searches and searches for lower states under strain, in the DFT code (257 atoms): 9,193 s on 32 vCPUs (Intel Xeon 6975P-C).", "HSE06 relaxation and search for lower states of the perfect supercell, in the DFT code (256 atoms): 110 s on one H100.", "HSE06 relaxation and search for lower states, in the DFT code (257 atoms): 128 s on one H100.", "HSE06 saddle search and search for lower states, in the DFT code (257 atoms): 145 s on one H100.", "PBEsol relaxation and search for lower states of the perfect supercell, in the DFT code (256 atoms): 418 s on 32 vCPUs (AMD EPYC 9755).", "PBEsol relaxation and search for lower states, in the DFT code (257 atoms): 582 s on 32 vCPUs (AMD EPYC 9755).", "PBEsol saddle search and search for lower states, in the DFT code (257 atoms): 503 s on 32 vCPUs (Intel Xeon 6975P-C)."]}